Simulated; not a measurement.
{"formula": "Eu2MgVO6", "space_group": "C2/m", "property": "band gap", "method": {"name": "HSE06, without phonons or spin–orbit coupling", "program": "dft", "known_error": "We have no test on trivalent europium, whose empty 4f level may set the gap, and in our tests on three chalcogenides of divalent europium, whose gaps start from 4f levels, HSE06 was 1 to 1.5 eV narrower than the measured gap."}, "notes": ["The least direct gap is taken within one spin.", "HSE06's band edges were sought on its k-mesh, at points where the ground state's bands lie at or near their edges, and where its own levels pointed to a narrower gap. So a place that symmetry doesn't fix is usually taken from those bands, and is only rough.", "HSE06 with spin–orbit coupling isn't set up here for magnets.", "Spin–orbit coupling, which is left out, splits a partly filled f shell, and may change this gap markedly.", "Coordinates of k are in the reciprocal axes of the conventional cell.", "The remaining notes are on the crystal's structure and ground state.", "r²SCAN can make the volume of a compound of divalent Eu 5% too small. It also binds trivalent Eu too weakly, by about 0.6 eV for each Eu atom beyond its usual error, in our test against measurement.", "r²SCAN can choose the wrong magnetic order in a metal."], "caution": "Some of these results are doubtful; see the notes after them.", "values": {"band_gap_eV": 0.52, "gap_type": "indirect", "valence_top_at": "near k = (0.22, 0.31, 0.4)", "conduction_bottom_at": "zone-boundary point k = (1, 0, 0)", "least_direct_gap_eV": 0.61, "least_direct_gap_at": "near k = (0.42, 0.25, −0.6)", "band_gap_with_spin_orbit_eV": null}, "structure": {"cell": {"a": 9.371, "b": 5.417, "c": 5.494, "beta": 125.37}, "sites": [["Eu", "4i", 0.2493, 0, 0.7403], ["Mg", "2a", 0, 0, 0], ["V", "2d", 0, 0.5, 0.5], ["O", "4i", 0.2621, 0, 0.1853], ["O", "8j", 0.0424, 0.2577, 0.3042]], "relaxed_in": "r²SCAN", "starting_structure": "a guess, made by putting other elements into another crystal's structure, and relaxing or resizing it with learned potentials"}, "ground_state": {"method": "r²SCAN", "program": "dft", "energy_above_hull_meV_per_atom": 39, "band_gap_eV": 0.0, "magnetic_order": "ferromagnetic"}, "notes_on_the_results": {"notes": ["Both edges belong to the majority spin.", "HSE06's state is the lower of two that were found with the d or f orbitals filled differently, by 3 meV per atom.", "The structure was relaxed as a metal's, since r²SCAN leaves it no gap.", "The remaining notes are on the crystal's structure and ground state.", "The crystal's relaxation began in space group R-3 with 10 atoms in the primitive cell, and didn't keep that symmetry.", "Its Eu has a moment of about 6 μB, which marks it as trivalent, or nearly so. The real trivalent ion has no moment in its ground state, since its orbital moment, which is left out here, cancels its spin. r²SCAN also puts its one empty majority-spin 4f level at or just above the Fermi level, which closes any real gap or makes it far too narrow.", "r²SCAN puts europium's filled 4f states too high, which often closes a gap, and then makes its magnetic order unreliable. In that functional the crystal's electrons nearly fill whole bands, so the real one may well be a semiconductor."]}, "run_times": {"this_property": ["HSE06 single point with band energies, 4 runs (10 atoms, 5×5×5 k-mesh, spin-polarised): from 58 s to 2.5 min (both of those: bands at 14 k-points) on 16 vCPUs (AMD EPYC), summing to 7.3 min.", "PBEsol+U single point, 2 runs (10 atoms, 3×3×3 k-mesh, spin-polarised): 10 to 21 s each on 4 vCPUs.", "PBEsol+U search for the lowest filling of the orbitals (10 atoms, 3×3×3 k-mesh, spin-polarised, light settings): 73 s on 4 vCPUs (AMD EPYC).", "Together these used 2.1 vCPU-hours."]}}